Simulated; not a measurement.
{"formula": "SrSn2Cl6·5H2O", "space_group": "C2/c", "property": "point defect", "of": {"defect": "S on Cl's site", "site": ["Cl", "8f", 0.0576, 0.3668, 0.5935]}, "method": {"name": "r²SCAN+rVV10 supercell at one k-point, searched from several starting structures in PBEsol, corrected for its size, and set against HSE06's band edges", "program": "VASP 6.6.1, with our DFT code for the band edges and the permittivity, and pydefect 0.10.1 for the correction", "known_error": "Twenty-four acceptors' levels were 0.26 eV from measured ones on average, and mostly too deep; formation energies were 0.5 eV off for Schottky and Frenkel pairs, nearly all in halides, and a like calculation of neutral oxygen vacancies was 0.8 eV off."}, "notes": ["Charges from +3 to −1 were calculated, in a supercell of 96 atoms whose images lie 10.6 Å apart. There, at one mean-value k-point, away from Γ, VASP relaxed 17 defect structures with PBEsol, and then, with r²SCAN+rVV10, the best at each charge that the defect held. A relaxation stops, often at its first step in the second functional, once it is predicted to gain under 4 meV more in the first or 8 meV in the second, and that gain is counted. One that runs out of steps may have up to 50 meV left. The size correction (after Kumagai and Oba) uses a static permittivity of 9.8 to 15.2 by axis. Of three sites it is on the one that is lowest at a charge of −1, by 0.17 and 0.39 eV in PBEsol. Its other charges were started only there, and on another site its levels may differ.", "Only the nearest neighbours are listed, so longer bonds may be left out.", "The remaining notes are on the crystal's structure and ground state.", "The gap in r²SCAN+rVV10 is typically 20 to 30% too narrow, by our tests."], "caution": "Some of these results are doubtful; see the notes after them.", "values": {"stable_charges": null, "transition_levels": null, "formation_energy_with_fermi_level_at_valence_band_top_eV": null, "formation_energy_with_fermi_level_in_mid_gap_eV": null}, "structure": {"cell": {"a": 14.737, "b": 11.898, "c": 8.95, "beta": 115.77}, "sites": [["Sr", "4e", 0, 0.0076, 0.25], ["Sn", "8f", 0.1331, 0.3954, 0.9806], ["O", "4e", 0, 0.218, 0.25], ["O", "8f", 0.0757, 0.0911, 0.5627], ["O", "8f", 0.1822, 0.0737, 0.3152], ["H", "8f", 0.0573, 0.2673, 0.2741], ["H", "8f", 0.0567, 0.1702, 0.5439], ["H", "8f", 0.1489, 0.0936, 0.6241], ["H", "8f", 0.1861, 0.117, 0.2259], ["H", "8f", 0.2226, 0.1152, 0.4157], ["Cl", "8f", 0.0576, 0.3668, 0.5935], ["Cl", "8f", 0.1416, 0.1739, 0.9634], ["Cl", "8f", 0.1909, 0.3592, 0.3004]], "relaxed_in": "r²SCAN+rVV10", "starting_structure": "a calculated one from the Materials Project"}, "ground_state": {"method": "r²SCAN+rVV10", "program": "our DFT code", "energy_above_hull_meV_per_atom": 2, "magnetic_order": "none"}, "notes_on_the_results": {"notes": ["The band edges are HSE06's, by our DFT code, 4.8 eV apart. Aligned by the mean electrostatic potential, HSE06's valence-band top lies 0.34 eV below r²SCAN+rVV10's, and its conduction-band bottom 0.26 eV above r²SCAN+rVV10's, whose gap is 4.22 eV with the supercell's settings. These values leave out spin–orbit coupling, which narrows the ground state's gap by 0.09 eV. Unless it is said below, a deep level stays put while those edges move, so its depth changes by that edge's shift.", "The defect's levels aren't settled, since at a charge of +1 a run didn't finish or didn't settle.", "The study goes on without counting those runs of the defect, so none of the numbers below is settled. As the Fermi level rises through the gap, the defect's charge goes from +3 to +1, then 0, then −1. (+3/+1) isn't settled: at a charge of +2, its electron might trap itself in so polar a crystal, and no distortion that would trap it was calculated. Whatever that state's energy, the charges +3 and +1 cross 0.83 eV above the valence-band top and 3.99 eV below the conduction-band bottom. The charge of +1 may not be stable at all, since the state at a charge of +2 may lie lower. (+1/0) isn't settled: it comes out 1.16 eV above the valence-band top and 3.66 eV below the conduction-band bottom, but would move towards the trapped hole's level by as much as that one is too deep. The crossing (+1/−1) doesn't depend on that, and lies 1.38 eV above the valence-band top. (0/−1) lies 1.60 eV above the valence-band top and 3.22 eV below the conduction-band bottom: its hole traps itself on and around one Sn (one with 3 Cl and 1 S neighbours). That comes from the closed shell's own orbital, counted from the band edge, which avoids the self-interaction that spreads such a carrier. This level moves with that edge, so HSE06's shift is no part of its depth. A missing state could only deepen the acceptor level.", "At a charge of −1, it has 4 H at 2.38 to 3.38 Å and 3 Sn at 2.55 to 2.76 Å, where Cl had 4 H at 2.38 to 3.28 Å and 3 Sn at 2.61 to 3.35 Å, and one Sn atom has moved 0.8 Å towards the defect's site. At a charge of +1, it has 3 Sn at 2.36 to 3.27 Å and 2 H at 2.66 to 3.26 Å, where Cl had 4 H at 2.38 to 3.28 Å and 3 Sn at 2.61 to 3.35 Å (of which 2 H are now 3.35 to 3.49 Å away), and lies 0.4 Å off the site, and 2 Cl atoms have moved 0.6 to 0.8 Å towards the defect's site. At a charge of +3, it has 2 Sn at 2.31 to 2.69 Å and 3 H at 2.51 to 3.23 Å, where Cl had 4 H at 2.38 to 3.28 Å and 3 Sn at 2.61 to 3.35 Å (of which 1 Sn is now 4.19 Å away and 1 H is now 3.64 Å away), and lies 0.6 Å off the site, and one Cl atom has moved 1.2 Å towards the defect's site. At a charge of 0 the defect has the trapped hole. 42% of its orbital is on one Sn, with 22% on one S and 21% in all on two Cl nearby. The Sn's 3 bonds to Cl, of 2.65 to 2.99 Å, shorten by between 0.15 and 0.35 Å, and its bond to S, of 2.76 Å, shortens by 0.18 Å. The Sn moves 0.24 Å relative to those neighbours.", "Formation energy, not settled: 0.09 eV with the Fermi level in mid-gap (−1.93 eV at the valence-band top and −2.32 eV at the conduction-band bottom), with chemical potentials, counted from the elements at 0 K, of −0.37 eV for S and −1.41 eV for Cl, in equilibrium with solid SnCl₂ from the Materials Project, solid SnCl₂·2H₂O from the Materials Project, solid SnO₂ from the Materials Project, solid SnS₂ from the Materials Project and solid SnCl₄·5H₂O from the Materials Project. By these energies the crystal can't form from Cl₂, H₂ and O₂ at 1000 K and 1 bar (−1.20 eV for Cl, −0.71 eV for H and −1.10 eV for O), so, of the growths that its competing phases allow, the one that needs the least of those gases is taken, whether or not it is the best. Where the energy is below zero, the defect would form until it had moved the Fermi level. These energies put the crystal 2 meV per atom above its competing phases of other formulas, which is within the functional's error, so it is taken as level with them, which narrows the chemical potentials' range or fixes them.", "At a charge of 0 the defect can capture an electron from the conduction-band bottom, which frees 3.22 eV. Its luminescence isn't settled, since its levels aren't, so these numbers are only for information. The atoms then move, by 5.4 amu^½ Å in mass-weighted distance, and give 1.18 eV to phonons, so the emission peaks at 2.04 eV. Of that relaxation, 0.38 eV is the correction for the cell's size, mostly for the ions' polarisation beyond it. The motion and its forces are only those within the cell. By the forces that set off that motion, the phonons' mean energy is 46 meV, and so the Huang–Rhys factor is 26. That makes the band 0.55 eV wide at half its height in the cold, and 0.65 eV at 300 K. The two states' parabolas cross 0.88 eV up, which is the classical barrier to capture without light. Any error in HSE06's gap passes into these energies.", "At a charge of +3 and +1 at least one starting structure didn't settle, or rearranged the whole cell, and is left out.", "These further numbers aren't settled. A state at a charge of +2 isn't counted, since this method can't put a further, loosely held hole on the same footing as the trapped first one. If it is counted, then by r²SCAN+rVV10's own states, at +3, +2, +1, 0 and −1, without the trapped one, the metastable (+3/+2) lies 1.19 eV above the valence-band top."]}, "run_times": {"this_property": ["Our DFT code, r²SCAN single point, 2 runs (48 atoms): 11 s (18 k-points) and 36 s (75 k-points) on 16 vCPUs.", "Our DFT code, r²SCAN single point with band energies, 3 runs (48 atoms, 18 k-points): from 26 s (bands at 45 k-points) to 37 s (bands at 75 k-points) on 16 vCPUs (AMD EPYC), summing to 93 s.", "Our DFT code, HSE06 single point with band energies (48 atoms, 12 k-points, bands at 4 k-points): 3.1 min on 32 vCPUs (AMD EPYC).", "Our DFT code, r²SCAN single point with band energies (48 atoms, 36 k-points, bands at 4 k-points): 13 s on 16 vCPUs (AMD EPYC).", "Our DFT code, r²SCAN DFPT Γ-point phonons, permittivity and Born charges with their ground state (48 atoms, 18 k-points, further k-points of its own for the field's response): 2.3 min on 16 vCPUs (AMD EPYC).", "pydefect, finite-size charge corrections, 28 runs: 2 to 4 s each on 4 vCPUs, summing to 67 s.", "Its runs, timed or not, include those on the perfect crystal, and any on an element, but not those behind its hull of competing phases."]}}